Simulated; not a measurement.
{"formula": "KAsSe2", "space_group": "Cc", "property": "the gap and the moments in a hybrid functional", "method": {"name": "a hybrid functional, starting from the crystal as relaxed in r²SCAN+rVV10", "program": "dft", "settings": {"hybrid": "r2SCAN0"}, "run_in": "r²SCAN0", "as_run": ["The DFT code calculated the crystal as relaxed in r²SCAN+rVV10, with no atom moved, in r²SCAN0, which has 25% exact exchange at every range, with the rest of exchange and correlation from r²SCAN."], "in_general": "Bands and any moments are made self-consistent in the hybrid from the ground state's magnetic order, with atoms held and without spin–orbit coupling. The less a crystal screens, the more exact exchange it needs. In our tests against 125 nonmagnetic solids' measured gaps, HSE06 was mostly nearer where PBE0 gave under 5 eV, which averaged 0.5 too wide. PBE0 was nearer above. Beyond 6.5 eV both fell short. The DFT code gives the levels and the moments, and our own scripts find the band edges among them.", "caveats": ["It is sometimes given in P1, a subgroup of this structure's Cc."]}, "notes": ["The DFT code calculated the crystal as relaxed in r²SCAN+rVV10, with no atom moved, in r²SCAN0, which has 25% exact exchange at every range, with the rest of exchange and correlation from r²SCAN."], "values": {"band_gap_by_r²SCAN0_in_eV": 3.12}, "structure": {"cell": {"a": 7.72, "b": 10.449, "c": 12.673, "beta": 108.74}, "sites": [["K", "4a", 0, 0.028, 0], ["K", "4a", 0.0606, 0.2808, 0.7653], ["As", "4a", 0.014, 0.4275, 0.4419], ["As", "4a", 0.0683, 0.3412, 0.173], ["Se", "4a", 0.3057, 0.4881, 0.2085], ["Se", "4a", 0.3557, 0.2259, 0.004], ["Se", "4a", 0.3409, 0.0529, 0.7416], ["Se", "4a", 0.3773, 0.1285, 0.4764]], "relaxed_in": "r²SCAN+rVV10", "starting_structure": "a calculated one from the Materials Project"}, "notes_on_the_results": {"notes": ["Band gap (r²SCAN0): 3.12 eV, indirect, from a point near k = (0, 0.35, 0) to a point near k = (0.05, 1, −0.21). The least direct gap is 3.22 eV, at a point near k = (0.05, 1, −0.21). r²SCAN+rVV10's own gap is 1.77 eV, and its least direct gap is 1.87 eV. Here k is in the reciprocal axes of the conventional cell."]}, "run_times": {"this_calculation": ["r²SCAN0 single point with band energies (16 atoms, 30 k-points, bands at 7 k-points): 62 s on 32 vCPUs (AMD EPYC)."]}}